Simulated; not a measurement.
{"formula": "Hg2Mo2O7", "space_group": "P-1", "property": "refractive index and optical absorption", "method": {"name": "r²SCAN by independent particles, moved to HSE06's gap, without excitons, local fields, phonons or spin–orbit coupling", "program": "dft", "known_error": "In our tests on 54 crystals with direct gaps over 1.2 eV, it missed the refractive index measured below the gap by 3% on average, while Abbe numbers were about a quarter too high, and absorption near the edge was often only half the measured."}, "notes": ["If p, d or f levels of Hg form a band edge, spin–orbit coupling mixes them, which can brighten a weak or forbidden transition, though not one that parity forbids, and can shrink the spread between polarisations.", "The onsets share the error of HSE06's gap. In our tests on 25 oxides of early transition metals to which it gave 2 to 4 eV, HSE06 missed the measured gap, mostly an edge of absorption, by 0.4 eV on average, and was usually too wide.", "Coordinates of k are in the reciprocal axes of the conventional cell.", "The remaining notes are on the crystal's structure and ground state.", "The gap in r²SCAN is typically 20 to 30% too narrow, by our tests."], "values": {"refractive_index_at_long_wavelengths": 2.39, "electronic_permittivity": 5.72, "refractive_index_at_589_nm": 2.53, "refractive_index_at_589_nm_by_polarisation": {"at 52° from a": 2.3, "at 9° from b": 2.44, "at 33° from c": 2.83}, "birefringence_at_long_wavelengths": 0.421, "birefringence_at_589_nm": 0.527, "abbe_number": 12, "onset_of_direct_absorption_at_1_per_μm_eV": 3.25, "onset_above_band_gap_eV": 0.22, "onset_of_direct_absorption_at_10_per_μm_eV": 3.63, "direct_absorption_at_589_nm_per_μm": 0, "efficiency_of_an_ideal_solar_cell_0.5_μm_thick_by_direct_absorption_percent": 2.4}, "structure": {"cell": {"a": 7.075, "b": 7.173, "c": 8.173, "alpha": 64.68, "beta": 66.87, "gamma": 67.11}, "sites": [["Hg", "2i", 0.1259, 0.3249, 0.3792], ["Hg", "2i", 0.3172, 0.173, 0.6335], ["Mo", "2i", 0.2004, 0.6219, 0.8787], ["Mo", "2i", 0.3098, 0.8728, 0.1367], ["O", "2i", 0.0344, 0.5, 0.8364], ["O", "2i", 0.0963, 0.0955, 0.1646], ["O", "2i", 0.2031, 0.7855, 0.0094], ["O", "2i", 0.2685, 0.6836, 0.3548], ["O", "2i", 0.3234, 0.7524, 0.6536], ["O", "2i", 0.3991, 0.3923, 0.9458], ["O", "2i", 0.4692, 0.0455, 0.8487]], "relaxed_in": "r²SCAN", "starting_structure": "a calculated one from the Materials Project"}, "ground_state": {"method": "r²SCAN", "program": "dft", "energy_above_hull_meV_per_atom": 0, "magnetic_order": "none"}, "notes_on_the_results": {"notes": ["Every transition is moved up by 0.58 eV, which makes the least direct gap 3.03 eV, as in HSE06. That is also its band gap.", "The transition across r²SCAN's least direct gap, at the zone-boundary point k = (0.5, 0.5, 0), is forbidden or nearly so: its Kane energy 2|p|²/m is under 0.01 eV. The first transition at that point whose mean Kane energy is 1 eV or more lies 0.64 eV higher.", "Some polarisation reaches 1 per μm at 3.23 eV, and at 3.55 eV all of them do, a spread of 0.32 eV. The first polarisation lies at 44° from a and the last at 56° from a, 90° apart.", "Up to 10 eV, the mean ε₂, smoothed, has peaks of 9.2 at 4.7 eV, 8.5 at 5.3 eV and 4.8 at 9.0 eV.", "Sunlight (AM1.5G) offers 1.7 mA/cm² above the band gap of 3.03 eV, of which a film 500 nm thick on a mirror, with no reflection at its front, absorbs 1.0. With only the radiative loss of a perfect absorber with that gap, a film's efficiency would be 2.4%."]}, "run_times": {"this_property": ["HSE06 single point with band energies (22 atoms, 36 k-points, bands at 9 k-points): 63 s on 16 vCPUs (AMD EPYC).", "r²SCAN single point with independent-particle optics, 2 runs (22 atoms, 60 k-points): 20 s (1 k-point for the optics, 53 empty bands) and 5.5 min (90 empty bands) on 16 vCPUs (AMD EPYC).", "Together these used 1.8 vCPU-hours."]}}